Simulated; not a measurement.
{"formula": "BaGdAgSe2S", "space_group": "Cmcm", "property": "Mössbauer parameters", "of": {"nucleus": "155Gd"}, "method": {"name": "r²SCAN+rVV10", "program": "dft", "known_error": "In our tests its isomer shifts missed 17 measured ones by 0.02 mm/s on average, of a range of 0.7."}, "notes": ["The parameters are for atoms at rest. Velocities are for the γ ray of 86.5 keV. The coupling is eQVzz, for the ground level's tabulated quadrupole moment Q of +1270 mb (Stone, IAEA, INDC(NDS)-0833, 2021).", "The isomer shift is against a source in SmPd₃, from the density at the nucleus by a straight line that is fitted to the measured shifts of 17 sites. Thirteen of those sites are in closely related silicides, and none is in an oxide. In our tests on three metals, Vzz was 0.4 to 1.6 times the measured one.", "Spin–orbit coupling is left out, which can move the gradients at and beside Gd. In our tests it moved some heavy elements' by next to nothing, and Bi's in Bi₂Se₃ by over half.", "The gradients are those of the magnetic state, whose order, uneven filling of the orbitals or slight distortion can give a site a gradient or an asymmetry that the structure's symmetry forbids.", "The remaining notes are on the crystal's structure and ground state.", "The gap in r²SCAN+rVV10 is typically 20 to 30% too narrow, by our tests.", "r²SCAN+rVV10 can choose the wrong magnetic order, or give one to a crystal that really has none."], "structure": {"cell": {"a": 4.24, "b": 13.964, "c": 10.488}, "sites": [["Ag", "4c", 0, 0.4722, 0.25], ["Ba", "4c", 0, 0.741, 0.25], ["Gd", "4a", 0, 0, 0], ["Se", "8f", 0, 0.3603, 0.0507], ["S", "4c", 0, 0.0738, 0.25]], "relaxed_in": "r²SCAN+rVV10", "starting_structure": "a calculated one from the Open Quantum Materials Database"}, "values": {"sites": {"Gd": {"isomer_shift_mm_per_s": 0.56, "quadrupole_coupling_mm_per_s": 2.03, "Vzz_1e21_V_per_m2": 4.62, "asymmetry": 0.42, "Vzz_axis": "at 61° to its shortest bond (to S)"}}}, "ground_state": {"method": "r²SCAN+rVV10", "program": "dft", "energy_above_hull_meV_per_atom": 0, "magnetic_order": "antiferromagnetic"}, "notes_on_the_results": {"notes": ["No hyperfine field is given, since in our tests at Eu and Gd its contact part was 3 to 8 times the whole measured field."]}, "run_times": {"this_property": ["r²SCAN+rVV10 single point with electric field gradients (24 atoms, 72 k-points, spin-polarised): 92 s on 16 vCPUs (AMD EPYC)."]}}